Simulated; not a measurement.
{"formula": "La3AgGa3", "space_group": "C2/m", "property": "plasma frequency and Fermi velocity", "method": {"name": "r²SCAN", "program": "The DFT code and BoltzTraP2 26.3.1", "known_error": "In our tests on 28 metals, its plasma frequencies missed the measured ones by 13% in the median and were mostly too high, most of all in the magnets Fe and FeSn, at 1.7 and 2.6 times the measured."}, "notes": ["BoltzTraP2 interpolated the bands from 1178 irreducible k-points. The sums over the Fermi surface are at 300 K, without spin–orbit coupling. The plasma frequency is Drude's, unscreened. All electrons are taken to have one mean free path λ, which isn't calculated. Correlations that make electrons heavier are left out."], "structure": {"cell": {"a": 11.081, "b": 4.662, "c": 15.251, "beta": 110.85}, "sites": [["La", "4i", 0.0183, 0, 0.2716], ["La", "4i", 0.1795, 0, 0.5745], ["La", "4i", 0.3279, 0, 0.8844], ["Ag", "4i", 0.3679, 0, 0.1097], ["Ga", "4i", 0.0775, 0, 0.9562], ["Ga", "4i", 0.3119, 0, 0.2753], ["Ga", "4i", 0.4727, 0, 0.5764]], "relaxed_in": "r²SCAN", "starting_structure": "a calculated one from the Alexandria database"}, "values": {"plasma_frequency_eV": 1.89, "rms_fermi_velocity_1e5_m_per_s": 2.66, "resistivity_times_mean_free_path_1e-16_ohm_m2": 39.9, "lowest_plasma_frequency_eV": 1.39, "highest_plasma_frequency_eV": 2.18, "resistivity_times_mean_free_path_along_best_axis_1e-16_ohm_m2": 30.2, "resistivity_times_mean_free_path_along_worst_axis_1e-16_ohm_m2": 66.5}, "ground_state": {"method": "r²SCAN", "program": "dft", "energy_above_hull_meV_per_atom": 23, "magnetic_order": "none"}, "notes_on_the_results": {"notes": ["The plasma frequency is 2.18 eV at 17° from a, 1.99 along b and 1.39 at 17° from the normal to the ab plane, with a root mean square of 1.89. On their own k-mesh, these sums have 0.51 states per eV and atom at the Fermi level.", "The resistivity times λ is 30.2 × 10⁻¹⁶ Ω m² at 14° from a, 37.1 along b and 66.5 at 14° from the normal to the ab plane, with a harmonic mean of 39.9."]}, "run_times": {"this_property": ["r²SCAN single point with band energies, 7 runs (14 atoms, 144 k-points): from 19 s (bands at 64 k-points) to 2.0 min (bands at 1,178 k-points) on 16 vCPUs (AMD EPYC), summing to 7.3 min.", "BoltzTraP2, band interpolation and Boltzmann transport, 4 runs (14 atoms, 9 bands): from 4 s (64 irreducible k-points) to 10 s (1,178 irreducible k-points) on 4 vCPUs (AMD EPYC), summing to 25 s.", "Together these used 2.0 vCPU-hours."]}}